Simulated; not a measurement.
{"formula": "Mg11Cu4Zn9", "space_group": "Cmmm", "property": "plasma frequency and Fermi velocity", "method": {"name": "r²SCAN", "program": "The DFT code and BoltzTraP2 26.3.1", "known_error": "In our tests on 28 metals, its plasma frequencies missed the measured ones by 13% in the median and were mostly too high, most of all in the magnets Fe and FeSn, at 1.7 and 2.6 times the measured."}, "notes": ["BoltzTraP2 interpolated the bands from 12021 irreducible k-points. The sums over the Fermi surface are at 300 K, without spin–orbit coupling. The plasma frequency is Drude's, unscreened. All electrons are taken to have one mean free path λ, which isn't calculated. Correlations that make electrons heavier are left out."], "structure": {"cell": {"a": 12.938, "b": 19.501, "c": 3.168}, "sites": [["Mg", "2a", 0, 0, 0], ["Mg", "4g", 0.301, 0, 0], ["Mg", "4i", 0, 0.1606, 0], ["Mg", "4i", 0, 0.3696, 0], ["Mg", "8p", 0.2341, 0.1748, 0], ["Cu", "8q", 0.1519, 0.3998, 0.5], ["Zn", "2c", 0.5, 0, 0.5], ["Zn", "8q", 0.1028, 0.2669, 0.5], ["Zn", "8q", 0.1481, 0.0698, 0.5]], "relaxed_in": "r²SCAN", "starting_structure": "a calculated one from the Alexandria database"}, "values": {"plasma_frequency_eV": 5.85, "rms_fermi_velocity_1e5_m_per_s": 8.76, "resistivity_times_mean_free_path_1e-16_ohm_m2": 13.5, "lowest_plasma_frequency_eV": 5.21, "highest_plasma_frequency_eV": 6.76, "resistivity_times_mean_free_path_along_best_axis_1e-16_ohm_m2": 10.8, "resistivity_times_mean_free_path_along_worst_axis_1e-16_ohm_m2": 16.1}, "ground_state": {"method": "r²SCAN", "program": "dft", "energy_above_hull_meV_per_atom": 96, "magnetic_order": "none"}, "notes_on_the_results": {"notes": ["The plasma frequency is 6.76 eV along c, 5.46 along a and 5.21 along b, with a root mean square of 5.85. On their own k-mesh, these sums have 0.28 states per eV and atom at the Fermi level.", "The resistivity times λ is 10.8 × 10⁻¹⁶ Ω m² along c, 14.7 along a and 16.1 along b, with a harmonic mean of 13.5."]}, "run_times": {"this_property": ["r²SCAN single point with band energies, 31 runs (24 atoms, 108 k-points): from 26 s (bands at 42 k-points) to 2.8 min (bands at 880 k-points) on 16 vCPUs (Intel Xeon), summing to 59 min.", "BoltzTraP2, band interpolation and Boltzmann transport, 5 runs (24 atoms): from 8 s (11 bands, 42 irreducible k-points) to 26 s (13 bands, 1,605 irreducible k-points) on 4 vCPUs (Intel Xeon), summing to 71 s.", "BoltzTraP2, band interpolation and Boltzmann transport, 2 runs (24 atoms, 13 bands): 80 s (4,401 irreducible k-points) and 9.2 min (12,021 irreducible k-points) on 32 vCPUs.", "Together these used 21 vCPU-hours."]}}